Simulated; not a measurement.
{"formula": "MnCr2SnO6", "space_group": "R3", "property": "electronic permittivity and Born charges", "method": {"name": "HSE06 perturbation theory, with the ions held, on the structure from r²SCAN+U (U = 1.7 eV on Mn and 1 eV on Cr), in its magnetic order", "program": "dft", "known_error": "In our tests of HSE06 on 15 magnetic insulators, beside four in which it gave no value or didn't finish, the electronic permittivity was typically 6% from the measured one, and no crystal's mean error was much over 10%, except in two compounds of Eu, whose values were 20 and 51% too high."}, "notes": ["The indices and the reflectance, at normal incidence, hold well below the gap and above the vibrations, and the polarisability is by Clausius and Mossotti's relation. A single permittivity is a mean over directions, and the single index and the reflectance follow from the mean electronic permittivity. The principal indices are listed lowest first, and the birefringence is their spread.", "Tensors have x along a and y in the plane of a and b, and a Born tensor is that of the atom at its site's listed position, with a row for each direction of the field. An element's sites are numbered in the structure's order.", "The structure's stability wasn't tested in HSE06.", "The values leave out spin–orbit coupling.", "The remaining notes are on the crystal's structure and ground state.", "In our tests on oxides, the gap in r²SCAN with a U missed measured ones by 0.5 eV on average, and was about as often too wide as too narrow.", "r²SCAN+U can choose the wrong magnetic order, or give one to a crystal that really has none."], "structure": {"cell": {"a": 5.184, "c": 13.836}, "sites": [["Mn", "3a", 0, 0, 0], ["Cr", "3a", 0, 0, 0.2136], ["Cr", "3a", 0, 0, 0.7147], ["Sn", "3a", 0, 0, 0.5099], ["O", "9b", 0.0369, 0.3497, 0.7872], ["O", "9b", 0.0584, 0.7022, 0.2837]], "relaxed_in": "r²SCAN+U (U = 1.7 eV on Mn and 1 eV on Cr)", "starting_structure": "a calculated one from the Alexandria database"}, "values": {"electronic_permittivity": 4.67, "refractive_index": 2.16, "principal_refractive_indices": [2.145, 2.168, 2.168], "birefringence": 0.023, "reflectance_below_the_gap": 0.135, "electronic_polarisability_Å3_per_formula_unit": 14.1, "electronic_permittivity_tensor": [[4.7, 0, 0], [0, 4.7, 0], [0, 0, 4.6]], "born_charges_e": [{"site": "Mn", "mean": 2.43, "tensor": [[2.49, 0.11, 0], [-0.11, 2.49, 0], [0, 0, 2.31]]}, {"site": "Cr1", "mean": 3.32, "tensor": [[3.43, -0.24, 0], [0.24, 3.43, 0], [0, 0, 3.09]]}, {"site": "Cr2", "mean": 3.41, "tensor": [[3.2, 0.13, 0], [-0.13, 3.2, 0], [0, 0, 3.83]]}, {"site": "Sn", "mean": 4.09, "tensor": [[4.15, 0.03, 0], [-0.03, 4.15, 0], [0, 0, 3.97]]}, {"site": "O1", "mean": -2.21, "tensor": [[-2.03, -0.03, 0.33], [-0.04, -2.43, -0.67], [0.51, -0.76, -2.19]]}, {"site": "O2", "mean": -2.2, "tensor": [[-2.47, 0.34, -0.43], [0.37, -1.91, 0.53], [-0.4, 0.63, -2.21]]}]}, "ground_state": {"method": "r²SCAN+U", "program": "dft", "energy_above_hull_meV_per_atom": 81, "magnetic_order": "ferrimagnetic"}, "run_times": {"this_property": ["HSE06 single point (10 atoms, 50 k-points, spin-polarised): 18 s on 16 vCPUs (AMD EPYC).", "HSE06 DFPT permittivity and Born charges with their ground state (10 atoms, 50 k-points, further k-points of its own for the field's response, spin-polarised): 3.2 min on 16 vCPUs (Intel Xeon).", "Together these used 56 vCPU-minutes."]}}